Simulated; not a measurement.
{"material": "amorphous SiO₂/largely crystalline HfO₂ with an oxide layer of Ti, at 3.6×10¹⁴ cations/cm²", "family": "thinner and thicker dipole layers between amorphous silica and largely crystalline hafnia", "design": {"dopant": "Ti", "codopant": null, "share": 50, "cations": 4}, "added_cations_1e14_per_cm2": {"Ti": 3.63}, "method": "Learned potentials made this structure. NEP89 quenched the two films, and PET-MAD relaxed them, and then, with every mass set to 25 u, melted the middle of the stack at 5000 K, held it at 3200 K for 4.5 ps, cooled it to 1400 K in 9 ps and then to 100 K, and relaxed it. r²SCAN at 500 eV (PAW, Γ point, dipole correction) then relaxed it for up to 12 steps, towards 0.12 eV/Å. Atoms tagged 0 stayed where the potentials put them, and those tagged 2 moved as one body. The undoped stacks' and crystalline oxides' values were calculated beforehand in the DFT code, with the same PAW files. A threshold shift is the vacuum step of a blank, which is the same stack with a layer of HfO₂, less this stack's. The blank's layer has as many cations as this one. What HSE06 adds to the blank is taken from a blank with eight. No cell was tested for whether bonds still join the silica to the hafnia.", "check_against_measurements": "At this dose the method failed its check. With La, Al and Y, mean shifts from the blank were 0.165 V off, where predicting no shift gives 0.166, though the three came out in the measured order. From the stack with no layer, which wasn't the check's zero, they were 0.05 V off. The measured values were interpolated or scaled from other doses, and the other elements and quantities are unchecked at this one. Measured with Ti alone, in other stacks: about +0.25 V for 1 nm of its oxide (Maeng et al., Applied Physics Letters 96, 082905, 2010).", "limits": "There is no silicon channel, gate metal or fixed charge, and the layer was put at the interface by hand. The potentials have no explicit long-range electrostatics. PET-MAD's energies favour large dipoles more than r²SCAN's do, so it probably exaggerates differences between layers. The slab's free faces can set its gap. The melt's height is fixed by an assumed volume for each oxide, which the added thickness mostly repeats.", "note": "This is one small glass. Its step scatters from glass to glass by 0.6 to 1.2 V, depending on the layer, so only the mean of many is a prediction. A state's shares are as the DFT code divides it among the atoms, and another division would give other shares.", "zero_of_the_shifts": "The blank only adds HfO₂ to HfO₂, which should shift nothing, yet its vacuum step lies 0.21 ± 0.05 V from that of the stack with no layer, for an unknown cause. So the zero of these shifts is unsure by about that much, and those from the blank were mostly more negative than the measured ones. This layer's mean shift is negative from the blank and positive from the stack with no layer, so the calculation doesn't show which way it moves a threshold.", "threshold_shift_of_all_cells_V": {"mean": -0.083, "standard_error": 0.065, "cells": 126, "mean_from_the_stack_with_no_layer": 0.122}, "r2SCAN": {"vacuum_step_hafnia_less_silica_eV": 0.418, "slab_gap_eV": 3.015, "highest_filled_state_shares": {"O": 0.96, "Si": 0.0, "Hf": 0.04, "Ti": 0.0}, "lowest_empty_state_shares": {"O": 0.2, "Si": 0.0, "Hf": 0.04, "Ti": 0.76}, "threshold_shift_V": -2.256, "largest_force_left_eV_per_angstrom": 0.226, "dopants": {"Ti": {"effective_coordination_number": 4.49, "oxygen_bond_angstrom": 1.893, "share_of_its_oxygens_on_Si": 0.3, "share_of_its_oxygens_on_Hf": 0.8}}, "Si_O_Si_bridges": 40, "oxygens_on_one_Si": 15, "O_O_bonds": 0}, "structure_from_the_learned_potentials": {"cell_angstrom": [10.5, 10.5, 28.0], "elements": "O Si Si O O Si Si O O Si O O O O O O Si Si O O O O O Si O O O O O Si O O Si Si Si O O O O O Si O Si O O Si O Si O O O O O O Si Si Si O Si O Si O O O O O Si Si Si O O O O O O O Hf O O Hf Hf O Hf O Hf O O Hf O O O Hf O O Hf O Hf O O Hf O O O O Hf O O O Hf Hf O O O Hf O Hf O Hf O O O Hf O Hf O Hf O O O Hf O O Hf O O Hf O Hf O O O Hf O O Ti O Ti O O Ti Ti O O O O O", "tags": "011101101001001000001100111100000101100011010011010001100011010011011000122121121211212112122221111211222212211222212111211221121211122122112122111111111111", "positions_angstrom": [[3.617, 1.126, 7.51], [8.175, 0.743, 11.41], [8.286, 7.44, 15.595], [7.411, 0.612, 9.938], [2.63, 7.328, 5.684], [6.798, 4.76, 11.122], [3.439, 1.253, 11.639], [6.095, 4.151, 5.921], [8.364, 5.104, 11.038], [1.507, 3.139, 6.306], [9.418, 0.23, 6.138], [1.354, 7.892, 9.837], [2.141, 4.634, 6.068], [0.182, 6.115, 6.13], [6.223, 3.396, 10.345], [10.441, 2.784, 5.974], [6.279, 2.517, 6.111], [1.749, 6.162, 6.46], [7.219, 9.412, 6.989], [8.988, 1.961, 8.06], [3.386, 10.166, 12.077], [6.914, 7.686, 16.514], [2.459, 2.173, 5.41], [8.832, 9.543, 7.09], [6.677, 2.856, 14.464], [4.699, 8.16, 11.353], [9.674, 7.613, 12.442], [2.696, 7.469, 12.907], [9.32, 8.074, 6.694], [2.61, 7.685, 8.779], [4.846, 8.746, 6.451], [6.202, 2.205, 7.71], [6.778, 5.261, 6.911], [9.23, 8.979, 13.189], [9.443, 6.507, 7.066], [9.61, 1.17, 10.655], [8.264, 8.53, 14.42], [1.699, 2.822, 7.901], [9.465, 6.393, 8.697], [7.808, 2.2, 5.659], [2.416, 6.161, 13.892], [6.013, 6.08, 10.55], [3.26, 8.761, 6.227], [0.57, 5.515, 10.668], [5.09, 1.649, 5.394], [9.194, 1.832, 6.436], [3.132, 1.543, 10.033], [3.813, 8.661, 12.637], [9.324, 9.931, 8.589], [9.357, 4.13, 13.466], [3.969, 6.852, 9.093], [2.619, 8.9, 7.705], [6.53, 4.688, 8.411], [10.389, 9.956, 13.787], [6.191, 1.89, 13.205], [3.077, 2.262, 8.538], [6.088, 8.315, 7.357], [6.265, 6.781, 6.866], [0.408, 6.565, 9.525], [2.254, 1.963, 12.491], [3.602, 1.123, 5.88], [4.786, 2.046, 12.239], [8.343, 5.433, 6.567], [1.749, 6.509, 8.067], [8.358, 5.922, 14.974], [0.566, 0.225, 16.866], [5.746, 3.326, 8.788], [8.874, 0.853, 9.228], [5.237, 7.361, 10.07], [5.972, 8.356, 8.989], [3.092, 10.142, 5.377], [4.138, 3.494, 8.638], [0.834, 5.73, 13.919], [0.175, 7.895, 20.6], [0.224, 9.646, 22.554], [6.642, 9.545, 18.939], [1.59, 9.645, 21.08], [6.49, 4.244, 16.547], [5.995, 0.424, 13.814], [6.839, 2.638, 21.098], [0.34, 7.921, 18.39], [5.427, 0.893, 20.61], [4.625, 0.276, 15.229], [9.416, 6.394, 18.794], [9.43, 4.389, 22.19], [1.521, 6.094, 18.909], [8.282, 9.642, 22.62], [7.655, 2.474, 16.479], [1.334, 2.836, 14.828], [7.95, 4.388, 20.811], [4.495, 6.463, 17.524], [6.839, 6.139, 21.098], [3.025, 9.643, 22.614], [8.284, 6.142, 22.62], [1.59, 2.644, 21.077], [6.072, 1.06, 16.528], [5.526, 4.627, 18.288], [1.367, 9.726, 18.975], [9.417, 2.075, 15.335], [6.842, 9.64, 21.093], [9.306, 9.268, 18.773], [2.015, 8.081, 17.208], [5.469, 2.638, 22.57], [5.423, 4.388, 20.612], [1.588, 6.145, 21.079], [2.705, 7.895, 20.796], [6.754, 6.135, 18.98], [7.953, 7.89, 20.806], [9.429, 7.891, 22.19], [10.423, 4.572, 18.432], [1.019, 4.973, 16.712], [5.424, 7.884, 20.611], [8.283, 2.638, 22.623], [9.431, 0.892, 22.188], [5.469, 6.137, 22.57], [10.154, 0.753, 18.588], [0.173, 4.394, 20.598], [5.555, 0.705, 18.448], [9.392, 7.757, 16.732], [8.446, 1.395, 17.93], [0.226, 2.644, 22.555], [10.258, 4.111, 15.207], [3.608, 0.604, 18.138], [4.172, 4.392, 22.192], [5.468, 9.641, 22.561], [9.82, 5.631, 12.299], [3.525, 4.28, 17.892], [2.707, 0.892, 20.794], [6.217, 2.672, 18.801], [4.172, 7.891, 22.192], [2.519, 0.112, 15.427], [9.133, 3.997, 16.969], [0.571, 0.859, 14.995], [2.703, 4.397, 20.796], [0.225, 6.142, 22.556], [7.823, 7.838, 18.422], [0.178, 0.898, 20.598], [4.173, 0.891, 22.19], [0.561, 2.644, 18.803], [5.642, 6.144, 14.642], [7.956, 0.891, 20.803], [4.812, 7.495, 15.857], [3.026, 2.644, 22.606], [3.026, 6.145, 22.611], [2.481, 9.906, 17.269], [4.063, 2.221, 14.853], [2.911, 3.044, 13.833], [4.445, 9.316, 16.677], [7.505, 1.902, 12.256], [2.693, 5.759, 17.367], [6.781, 4.848, 14.493], [3.185, 4.804, 13.396], [8.309, 9.849, 12.173], [4.484, 8.829, 14.114], [3.009, 6.461, 15.402], [6.453, 4.634, 12.693]]}, "structure_after_r2SCAN": {"cell_angstrom": [10.5, 10.5, 28.0], "elements": "O Si Si O O Si Si O O Si O O O O O O Si Si O O O O O Si O O O O O Si O O Si Si Si O O O O O Si O Si O O Si O Si O O O O O O Si Si Si O Si O Si O O O O O Si Si Si O O O O O O O Hf O O Hf Hf O Hf O Hf O O Hf O O O Hf O O Hf O Hf O O Hf O O O O Hf O O O Hf Hf O O O Hf O Hf O Hf O O O Hf O Hf O Hf O O O Hf O O Hf O O Hf O Hf O O O Hf O O Ti O Ti O O Ti Ti O O O O O", "tags": "011101101001001000001100111100000101100011010011010001100011010011011000122121121211212112122221111211222212211222212111211221121211122122112122111111111111", "positions_angstrom": [[3.617, 1.126, 7.51], [7.87, 0.605, 11.325], [7.74, 7.349, 15.489], [7.256, 0.635, 9.779], [2.63, 7.328, 5.684], [6.666, 4.74, 11.101], [3.187, 1.177, 11.555], [6.095, 4.151, 5.921], [8.227, 4.949, 10.869], [1.507, 3.139, 6.306], [9.418, 0.23, 6.138], [1.343, 7.895, 9.827], [2.141, 4.634, 6.068], [0.182, 6.115, 6.13], [6.114, 3.363, 10.355], [10.441, 2.784, 5.974], [6.279, 2.517, 6.111], [1.749, 6.162, 6.46], [7.219, 9.412, 6.989], [8.988, 1.961, 8.06], [3.02, 10.087, 11.982], [6.372, 7.641, 16.428], [2.459, 2.173, 5.41], [8.832, 9.543, 7.09], [6.142, 2.791, 14.358], [4.567, 8.205, 11.318], [9.248, 7.461, 12.361], [2.463, 7.319, 12.657], [9.32, 8.074, 6.694], [2.61, 7.685, 8.779], [4.846, 8.746, 6.451], [6.202, 2.205, 7.71], [6.778, 5.261, 6.911], [8.659, 8.798, 13.048], [9.443, 6.507, 7.066], [9.379, 1.066, 10.733], [7.625, 8.333, 14.211], [1.699, 2.822, 7.901], [9.465, 6.393, 8.697], [7.808, 2.2, 5.659], [2.119, 6.062, 13.694], [5.959, 6.11, 10.545], [3.26, 8.761, 6.227], [0.503, 5.498, 10.654], [5.09, 1.649, 5.394], [9.194, 1.832, 6.436], [2.993, 1.468, 9.95], [3.507, 8.59, 12.518], [9.324, 9.931, 8.589], [8.936, 4.113, 13.366], [3.969, 6.852, 9.093], [2.619, 8.9, 7.705], [6.53, 4.688, 8.411], [9.75, 9.838, 13.65], [5.841, 1.7, 13.164], [3.077, 2.262, 8.538], [6.088, 8.315, 7.357], [6.265, 6.781, 6.866], [0.39, 6.572, 9.54], [1.99, 1.991, 12.266], [3.602, 1.123, 5.88], [4.589, 1.829, 12.077], [8.343, 5.433, 6.567], [1.749, 6.509, 8.067], [7.716, 5.78, 14.993], [-0.157, 0.098, 16.738], [5.746, 3.326, 8.788], [8.793, 0.842, 9.222], [5.2, 7.396, 10.078], [5.972, 8.356, 8.989], [3.092, 10.142, 5.377], [4.138, 3.494, 8.638], [0.582, 5.573, 13.638], [-0.831, 7.788, 20.48], [-0.782, 9.539, 22.435], [5.732, 9.445, 18.841], [0.583, 9.537, 20.96], [5.694, 4.136, 16.461], [5.548, 0.311, 13.888], [5.832, 2.53, 20.979], [-0.495, 7.82, 18.181], [4.421, 0.785, 20.49], [3.975, 0.192, 15.109], [8.52, 6.329, 18.528], [8.424, 4.282, 22.071], [0.625, 6.001, 18.764], [7.276, 9.535, 22.5], [6.889, 2.383, 16.391], [0.676, 2.653, 14.662], [6.944, 4.28, 20.692], [3.746, 6.408, 17.427], [5.832, 6.032, 20.978], [2.019, 9.535, 22.495], [7.278, 6.035, 22.5], [0.583, 2.536, 20.958], [5.236, 1.069, 16.467], [4.666, 4.509, 18.18], [0.472, 9.612, 18.843], [8.762, 1.933, 15.266], [5.835, 9.532, 20.974], [8.431, 9.139, 18.52], [1.344, 7.943, 17.163], [4.462, 2.531, 22.451], [4.417, 4.28, 20.492], [0.582, 6.037, 20.96], [1.698, 7.788, 20.676], [5.853, 6.017, 18.881], [6.947, 7.782, 20.687], [8.422, 7.784, 22.07], [9.61, 4.488, 18.308], [0.257, 4.872, 16.565], [4.418, 7.776, 20.492], [7.277, 2.53, 22.504], [8.424, 0.784, 22.069], [4.463, 6.029, 22.451], [9.348, 0.643, 18.438], [-0.833, 4.286, 20.479], [4.673, 0.602, 18.348], [9.039, 7.676, 16.358], [7.625, 1.249, 17.809], [-0.781, 2.537, 22.436], [9.582, 3.88, 15.156], [2.726, 0.52, 18.05], [3.165, 4.285, 22.073], [4.462, 9.533, 22.442], [9.597, 5.527, 12.195], [2.682, 4.268, 17.741], [1.701, 0.785, 20.674], [5.337, 2.568, 18.729], [3.166, 7.784, 22.073], [1.836, -0.012, 15.307], [8.352, 3.85, 16.877], [-0.09, 0.714, 14.886], [1.696, 4.289, 20.676], [-0.782, 6.035, 22.437], [6.932, 7.748, 18.435], [-0.828, 0.79, 20.478], [3.167, 0.784, 22.071], [-0.269, 2.546, 18.694], [5.054, 6.17, 14.53], [6.949, 0.783, 20.684], [4.222, 7.454, 15.826], [2.02, 2.536, 22.487], [2.02, 6.038, 22.492], [1.706, 9.8, 17.156], [3.425, 2.104, 14.638], [2.27, 3.023, 13.74], [3.786, 9.283, 16.612], [7.226, 1.658, 12.317], [1.897, 5.789, 17.225], [6.148, 4.831, 14.46], [2.936, 4.692, 13.347], [7.83, 9.61, 11.902], [3.986, 8.775, 14.06], [2.448, 6.473, 15.244], [6.237, 4.68, 12.642]]}, "run_times": ["melt and quench of 2 cells with the learned potential PET-MAD, 64 runs (156 atoms): 2,020 to 5,730 s each on 4 vCPUs (AMD EPYC, Intel Xeon).", "r²SCAN relaxation, 128 runs (156 atoms): 102 to 724 s each on 16 vCPUs (AMD EPYC, Intel Xeon).", "HSE06 single point, 4 runs (156 atoms): 364 to 575 s each on 16 vCPUs (AMD EPYC)."]}